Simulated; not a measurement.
{"formula": "Ca2ZnGe2O7", "space_group": "P-42_1m", "property": "Pockels effect", "method": {"name": "r²SCAN perturbation theory for χ⁽²⁾, the Raman tensors, the Born charges and the vibrations at Γ, in a clamped cell at 0 K and at low optical frequency", "program": "The DFT code, with our own scripts for combining those by Veithen, Gonze and Ghosez's formula", "known_error": "In our tests of χ⁽²⁾, from which the electrons' part follows, on 17 crystals with gaps over 1.5 eV in r²SCAN, a main entry was typically 15% from the one measured with infrared light and at worst 3 times it, in NaNO₂, and small entries were far rougher."}, "notes": ["The electrons' response keeps r²SCAN's own gap, which is about 3.7 eV on its k-mesh, though a mesh can miss the band edges. The electrons' part of r doesn't rest on the vibrations, and is given for its own best directions.", "r²SCAN can make the gap of an oxide of Zn far too narrow and the electrons' response too large, as in our tests it made ZnO's d₃₃ three times what Zu et al. (arXiv:2304.14532) measured.", "The remaining notes are on the crystal's structure and ground state.", "The gap in r²SCAN is typically 20 to 30% too narrow, by our tests."], "values": {"largest_r_pm_per_V": null, "largest_n3r_pm_per_V": null, "largest_n3r_over_the_permittivity_along_the_field_pm_per_V": null, "largest_electrons_part_pm_per_V": 0.12, "refractive_indices_for_light_polarised": {"across c": 1.765, "along c": 1.772}}, "structure": {"cell": {"a": 7.959, "c": 5.155}, "sites": [["Ca", "4e", 0.1661, 0.6661, 0.4917], ["Zn", "2a", 0, 0, 0], ["Ge", "4e", 0.3549, 0.8549, 0.0568], ["O", "2c", 0, 0.5, 0.7985], ["O", "4e", 0.3604, 0.8604, 0.7234], ["O", "8f", 0.0864, 0.1732, 0.7747]], "relaxed_in": "r²SCAN", "starting_structure": "a measured one from the Crystallography Open Database"}, "ground_state": {"method": "r²SCAN", "program": "dft", "energy_above_hull_meV_per_atom": 29, "magnetic_order": "none"}, "notes_on_the_results": {"notes": ["No r is given. A vibration at Γ is imaginary, at 71i cm⁻¹, so in r²SCAN the crystal would distort, unless zero-point motion or heat holds it. The ions' response is given only at a minimum. That vibration's kinetic energy is 48% Ca and 47% O. Moving the atoms along the vibration at 71i cm⁻¹ would lower the space group to P-4."]}, "run_times": {"this_property": ["r²SCAN DFPT Raman tensors and χ⁽²⁾ with their ground state (24 atoms, 12 k-points, 45-point k-mesh for the density and further k-points of its own for the field's response): 2.3 min on 16 vCPUs (AMD EPYC).", "r²SCAN DFPT Γ-point phonons, permittivity and Born charges with their ground state (24 atoms, 24 k-points, further k-points of its own for the field's response): 64 s on 16 vCPUs (AMD EPYC).", "Together these used 54 vCPU-minutes."]}}